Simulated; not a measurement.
{"formula": "KGdPo2", "space_group": "R-3m", "property": "Mössbauer parameters", "of": {"nucleus": "155Gd"}, "method": {"name": "r²SCAN+rVV10", "program": "dft", "known_error": "In our tests its isomer shifts missed 17 measured ones by 0.02 mm/s on average, of a range of 0.7."}, "notes": ["The parameters are for atoms at rest. Velocities are for the γ ray of 86.5 keV. The coupling is eQVzz, for the ground level's tabulated quadrupole moment Q of +1270 mb (Stone, IAEA, INDC(NDS)-0833, 2021).", "The isomer shift is against a source in SmPd₃, from the density at the nucleus by a straight line that is fitted to the measured shifts of 17 sites. Thirteen of those sites are in closely related silicides, and none is in an oxide. In our tests on three metals, Vzz was 0.4 to 1.6 times the measured one.", "Spin–orbit coupling is left out, which can move the gradients at and beside Gd and Po. In our tests it moved some heavy elements' by next to nothing, and Bi's in Bi₂Se₃ by over half.", "The gradients are those of the magnetic state, whose order, uneven filling of the orbitals or slight distortion can give a site a gradient or an asymmetry that the structure's symmetry forbids.", "The remaining notes are on the crystal's structure and ground state.", "Nearly all the compounds of Po from which the hull is built are copies of like elements' compounds, so a missing competing phase is likelier than usual.", "Without spin–orbit coupling, the gap in r²SCAN+rVV10 of a compound of Pb, Bi or Po can be far wider than the real one, as it is in PbTe and Bi₂Te₃.", "With spin–orbit coupling a gap in r²SCAN+rVV10 is usually too narrow, so it needn't be nearer the real one than the gap without.", "r²SCAN+rVV10 can choose the wrong magnetic order, or give one to a crystal that really has none."], "values": {"sites": {"Gd": {"isomer_shift_mm_per_s": 0.54, "quadrupole_coupling_mm_per_s": -0.02, "Vzz_1e21_V_per_m2": -0.044, "asymmetry": 0.61, "Vzz_axis": "at 40° to its shortest bond (to Po)"}}}, "structure": {"cell": {"a": 4.596, "c": 24.858}, "sites": [["K", "3a", 0, 0, 0], ["Gd", "3b", 0, 0, 0.5], ["Po", "6c", 0, 0, 0.2386]], "relaxed_in": "r²SCAN+rVV10", "starting_structure": "a guess, made by putting other elements into another crystal's structure, with its cell estimated from like compounds, by learned potentials and a fit to DFT's volumes"}, "ground_state": {"method": "r²SCAN+rVV10", "program": "dft", "energy_above_hull_meV_per_atom": 0, "magnetic_order": "antiferromagnetic"}, "notes_on_the_results": {"notes": ["No hyperfine field is given, since in our tests at Eu and Gd its contact part was 3 to 8 times the whole measured field."]}, "run_times": {"this_property": ["r²SCAN+rVV10 single point with electric field gradients (8 atoms, 128 k-points, spin-polarised): 25 s on 16 vCPUs (Intel Xeon)."]}}